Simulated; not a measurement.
{"formula": "GeS2", "space_group": "I-42d", "property": "point defect", "of": {"defect": "Al on Ge's site"}, "method": {"name": "HSE06 supercell at one k-point, with the atoms held where r²SCAN left them after a search in PBEsol, and corrected for its size", "program": "VASP 6.6.1, with our DFT code for the band gap and the permittivities, and pydefect 0.10.1 for the correction", "known_error": "Only two deep acceptors' levels were checked, which were 0.06 and 0.13 eV deeper than measured."}, "notes": ["Charges from +3 to −1 were calculated, in a supercell of 48 atoms whose images lie 11.4 Å apart. There, at one mean-value k-point, away from Γ, VASP relaxed 17 defect structures with PBEsol, and then, with r²SCAN, the best at each charge that the defect held. A relaxation stops, often at its first step in the second functional, once it is predicted to gain under 4 meV more in the first or 8 meV in the second, and that gain is counted. One that runs out of steps may have up to 50 meV left. The size correction (after Kumagai and Oba) uses a static permittivity of 7.5 to 9.0 by axis.", "The remaining notes are on the crystal's structure and ground state.", "The measured crystal that matches it was made under high pressure, and may be only metastable at normal pressure.", "A real form can lie above another if it is made at high pressure or temperature. DFT can also misrank two forms, as r²SCAN puts rutile above anatase, and hcp Co above bcc.", "The gap in r²SCAN is typically 20 to 30% too narrow, by our tests."], "caution": "Some of these results are doubtful; see the notes after them.", "structure": {"cell": {"a": 5.676, "c": 9.018}, "sites": [["Ge", "4a", 0, 0, 0], ["S", "8d", 0.2283, 0.25, 0.125]], "relaxed_in": "r²SCAN", "starting_structure": "a measured one from the Crystallography Open Database"}, "values": {"host_band_gap_eV": 3.7, "stable_charges": null, "transition_levels": [{"charges": "+3/+1", "above_valence_band_eV": null, "below_conduction_band_eV": null}, {"charges": "+1/-1", "above_valence_band_eV": null, "below_conduction_band_eV": null}]}, "ground_state": {"method": "r²SCAN", "program": "our DFT code", "energy_above_hull_meV_per_atom": 7, "magnetic_order": "none"}, "notes_on_the_results": {"notes": ["VASP then ran HSE06 on five of the defect's structures and on the perfect cell, with the atoms held. Those are the states that were stable in r²SCAN or might become so, and the hybrid hasn't tested any other charge. The valence-band top is the perfect cell's highest level, moved by r²SCAN's step from its k-point to the true top, and the gap of 3.7 eV is HSE06's by our DFT code.", "As the Fermi level rises through the gap, the defect's charge seems to go from +3 to +1, then −1. (+3/+1) isn't settled: at a charge of +2, its electron might trap itself in so polar a crystal, and no distortion that would trap it was calculated. Whatever that state's energy, the charges +3 and +1 cross 0.03 eV above the valence-band top and 3.67 eV below the conduction-band bottom. The charge of +1 may not be stable at all, since the state at a charge of +2 may lie lower. (+1/−1) isn't settled: at a charge of 0, the study in r²SCAN, with self-interaction taken out, traps its hole, and the hybrid binds it less than that study does, and by under 0.6 eV if at all, on a structure from that study. Whatever that state's energy, the charges +1 and −1 cross 0.55 eV above the valence-band top and 3.15 eV below the conduction-band bottom, so the acceptor level is at least that deep. The charge of +1 may not be stable at all, since the state at a charge of 0 may lie lower.", "Counting from the valence-band top, the study from r²SCAN's energies, in the same gap, has (+3/+1) unsettled at 0.00 eV; (+1/0) unsettled at 0.09 eV; (0/−1) at 0.84 eV. That study's energy at a charge of 0 isn't plain r²SCAN's, whose self-interaction tends to spread a carrier. The trapped hole's energy is taken from its orbital, as calculated in the same structure without that carrier. Not all of that study's levels are settled.", "At a charge of −1, it has 4 S at 2.24 Å, where Ge had 4 S at 2.23 Å. At a charge of +1, it has 4 S at 2.18 to 2.43 Å, where Ge had 4 S at 2.23 Å, and lies 0.3 Å off the site, and one Ge atom has moved 1.2 Å away from the defect's site. At a charge of +3, it has 4 S at 2.18 to 2.55 Å, where Ge had 4 S at 2.23 Å, and lies 0.8 Å off the site, and one S atom has moved 1.6 Å off its site.", "With self-interaction taken out, the study in r²SCAN traps a hole 0.84 eV from the valence-band top, at a charge of 0. Methods can differ by half an eV or more on such a carrier, even on one structure.", "These further numbers aren't settled. A state at a charge of 0 isn't counted, since a carrier is bound less than in r²SCAN with its self-interaction taken out. If it is counted, then by HSE06's own states, at +3, +1, 0 and −1, the metastable (0/−1) lies 0.52 eV above the valence-band top.", "This Al has no valence electron left to give once the defect's charge is −1, so at +1 and +3 the further holes are on the host's atoms, some of which may have formed a new bond. Only the nearest neighbours are listed, so longer bonds may be left out.", "HSE06 often makes so wide a gap too narrow, by a few tenths of an eV or, in the widest, by over 2 eV, so levels may lie further from one edge or both than is given, and one just inside the true gap may be missed.", "The remaining notes are on the crystal's structure and ground state.", "Its volume ends 6% larger than in the measured structure from which it began, which is beyond the usual error.", "The crystal lies 7 meV per atom above another structure of this formula, a measured one (COD 2106673) in space group P2_1/c, whose strongest bonds, judged by their lengths, form layers."]}, "run_times": {"this_property": ["Our DFT code, r²SCAN single point (6 atoms, 75 k-points): 5 s on 4 vCPUs (AMD EPYC).", "Our DFT code, HSE06 single point with band energies (6 atoms, 75 k-points, bands at 7 k-points): 40 s on 16 vCPUs (AMD EPYC).", "Our DFT code, r²SCAN single point with band energies (6 atoms, 5×5×5 k-mesh, bands at 4 k-points): 6 s on 4 vCPUs (AMD EPYC).", "Our DFT code, r²SCAN DFPT Γ-point phonons, permittivity and Born charges with their ground state (6 atoms, 75 k-points, further k-points of its own for the field's response): 14 s on 16 vCPUs (AMD EPYC).", "pydefect, finite-size charge corrections, 28 runs: 1 to 3 s each on 4 vCPUs (AMD EPYC), summing to 59 s.", "Its runs, timed or not, include those on the perfect crystal, and the semilocal search for the defect's structures."]}}